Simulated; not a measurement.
{"formula": "Ba11P10", "space_group": "Immm", "property": "refractive index and optical absorption", "method": {"name": "r²SCAN+rVV10 by independent particles, moved to HSE06's gap, without excitons, local fields, phonons or spin–orbit coupling", "program": "dft", "known_error": "In our tests on 54 crystals with direct gaps over 1.2 eV, it missed the refractive index measured below the gap by 3% on average, while Abbe numbers were about a quarter too high, and absorption near the edge was often only half the measured."}, "notes": ["The onsets share the error of HSE06's gap. In our tests on 150 semiconductors to which it gave 1 to 4 eV, HSE06 missed the measured gap by 0.3 eV on average, and was up to about 1 eV too narrow in ionic ones.", "Coordinates of k are in the reciprocal axes of the conventional cell."], "caution": "Some of these results are doubtful; see the notes after them.", "values": {"refractive_index_at_long_wavelengths": 3.01, "electronic_permittivity": 9.07, "refractive_index_at_589_nm": 3.74, "refractive_index_at_589_nm_by_polarisation": {"along a": 3.72, "along b": 3.72, "along c": 3.81}, "birefringence_at_long_wavelengths": 0.061, "birefringence_at_589_nm": 0.093, "abbe_number": null, "onset_of_direct_absorption_at_1_per_μm_eV": 1.48, "onset_above_band_gap_eV": 0.27, "onset_of_direct_absorption_at_10_per_μm_eV": 2.0, "direct_absorption_at_589_nm_per_μm": 15, "efficiency_of_an_ideal_solar_cell_0.5_μm_thick_by_direct_absorption_percent": 26.5}, "structure": {"cell": {"a": 11.598, "b": 12.148, "c": 18.392}, "sites": [["Ba", "4i", 0, 0, 0.3532], ["Ba", "8l", 0, 0.2526, 0.1849], ["Ba", "8l", 0, 0.315, 0.3888], ["Ba", "8m", 0.2537, 0, 0.1959], ["Ba", "8m", 0.3214, 0, 0.4019], ["Ba", "8n", 0.1742, 0.16, 0], ["P", "4e", 0.4024, 0, 0], ["P", "4g", 0, 0.3465, 0], ["P", "4i", 0, 0, 0.1112], ["P", "4j", 0.5, 0, 0.26], ["P", "8n", 0.4074, 0.3765, 0], ["P", "16o", 0.2169, 0.2166, 0.3036]], "relaxed_in": "r²SCAN+rVV10", "starting_structure": "a guess, made by putting other elements into another crystal's structure, and relaxing or resizing it with learned potentials"}, "ground_state": {"method": "r²SCAN+rVV10", "program": "dft", "energy_above_hull_meV_per_atom": 16, "magnetic_order": "none"}, "notes_on_the_results": {"notes": ["Every transition is moved up by 0.41 eV, which makes the least direct gap 1.28 eV, as in HSE06. The band gap in HSE06 is 1.21 eV, and without phonons nothing is absorbed between the two.", "The transition across r²SCAN+rVV10's least direct gap, at the zone-boundary point k = (0.5, 0.5, 0.5), is weak: its Kane energy 2|p|²/m is 0.04 eV, as a mean over polarisations (0.00 along a, 0.00 along b and 0.11 along c). The first transition at that point whose mean Kane energy is 1 eV or more lies 1.40 eV higher.", "Some polarisation reaches 1 per μm at 1.39 eV, and each has done so by 1.51 eV. But they don't all reach it at once until 1.67 eV. By axis, it is first reached at 1.51 eV along a, 1.46 eV along b and 1.39 eV along c.", "Up to 8 eV, the mean ε₂, smoothed by 0.1 eV, has a peak of 11 at 2.8 eV.", "Light of 589 nm lies above the direct gap, so the index there is the real part of a complex one, which we haven't tested and which can change fast with the wavelength. The mean index rises by 0.0805 from 656 to 486 nm, for an Abbe number of 33.9, which doesn't count, since the crystal absorbs at or near those wavelengths.", "Sunlight (AM1.5G) offers 39.3 mA/cm² above the band gap of 1.21 eV, of which a film 500 nm thick on a mirror, with no reflection at its front, absorbs 31.5 by direct transitions. With only the radiative loss of a perfect absorber with that gap, a film's efficiency would be 26.5%.", "The remaining notes are on the crystal's structure and ground state.", "Learned potentials relaxed some other structures of this formula and put them higher, and DFT didn't calculate them, so one may still be lower.", "At its size, the gap in r²SCAN+rVV10 is typically 20 to 40% too narrow, by our tests, and can be under half the real one."]}, "run_times": {"this_property": ["HSE06 single point with band energies (42 atoms, 4 k-points, bands at 4 k-points): 25 s on 32 vCPUs (AMD EPYC).", "r²SCAN+rVV10 single point with independent-particle optics (42 atoms, 3×3×3 k-mesh, 494 bands, k·p interpolation between the k-points): 73 s on 16 vCPUs (AMD EPYC).", "r²SCAN+rVV10 single point with independent-particle optics (42 atoms, 3×3×3 k-mesh, 1 k-point for the optics, 176 empty bands): 77 s on 16 vCPUs (AMD EPYC).", "Together these used 53 vCPU-minutes."]}}